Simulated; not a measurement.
{"formula": "Ag2CdSiTe2Se2", "space_group": "C2", "property": "self-trapping of a carrier as a small polaron", "of": {"carrier": "hole"}, "method": {"name": "r²SCAN+rVV10 supercell at one k-point, searched from several distortions in PBEsol, with the carrier's self-interaction avoided by taking its energy from an orbital of the distorted, neutral cell and its forces from a run with a twentieth of it", "program": "VASP 6.6.1, with our DFT code for the permittivities", "known_error": "In 34 cases in oxides and halides, of which only three were free holes, it agreed with measurement on whether a carrier traps itself."}, "notes": ["A starting distortion around a single atom was calculated for Te, Ag and Se, and for no other element.", "Only a few of the crystal's bonds and sites were distorted, so a trap elsewhere isn't ruled out.", "The values leave out spin–orbit coupling.", "The remaining notes are on the crystal's structure and ground state.", "r²SCAN+rVV10 puts Cu's and Ag's filled d levels too high, so such a compound's gap is typically 0.6 to 1.1 eV too narrow, and can close.", "With spin–orbit coupling a gap in r²SCAN+rVV10 is usually too narrow, so it needn't be nearer the real one than the gap without."], "structure": {"cell": {"a": 13.541, "b": 6.044, "c": 6.004, "beta": 114.75}, "sites": [["Ag", "4c", 0.2487, 0, 0.2842], ["Cd", "2a", 0, 0.533, 0], ["Si", "2b", 0, 0.051, 0.5], ["Te", "4c", 0.1277, 0.8039, 0.8387], ["Se", "4c", 0.1102, 0.253, 0.3738]], "relaxed_in": "r²SCAN+rVV10", "starting_structure": "a calculated one from the Open Quantum Materials Database"}, "values": {"trapping_energy_eV": 0.0}, "ground_state": {"method": "r²SCAN+rVV10", "program": "our DFT code", "energy_above_hull_meV_per_atom": 60, "magnetic_order": "none"}, "notes_on_the_results": {"notes": ["The supercell has 48 atoms, and its images lie 11.4 Å apart. In that cell, at one mean-value k-point, away from Γ, VASP relaxed six starting distortions with PBEsol, in which none bound the hole, and then the likeliest of them with r²SCAN+rVV10. In r²SCAN+rVV10, at that k-point, the undistorted cell's highest filled orbital is 41% on Te, 34% on Ag and 23% on Se, counting only what lies within spheres about the atoms.", "No self-trapped hole was found. From the likeliest starting structure it spread too far to count as localised in both functionals, even when the forces that it exerts on the atoms were artificially increased. So the trapping energy is given as 0. A large polaron, wider than the cell, isn't ruled out."]}, "run_times": {"this_property": ["Our DFT code, r²SCAN single point, 2 runs (8 atoms): 10 s (48 k-points) and 22 s (200 k-points) on 4 vCPUs.", "Our DFT code, r²SCAN single point with band energies, 3 runs (8 atoms, 96 k-points): from 16 s (bands at 17 k-points) to 44 s (bands at 180 k-points) on 4 vCPUs, summing to 96 s.", "Our DFT code, r²SCAN DFPT Γ-point phonons, permittivity and Born charges with their ground state (8 atoms, 96 k-points, 648-point k-mesh for the density and further k-points of its own for the field's response): 3.2 min on 16 vCPUs (AMD EPYC)."]}}